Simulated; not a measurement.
{"formula": "RbTl2ZnCl5", "space_group": "I4/mcm", "property": "orbital make-up of the electronic states", "method": {"name": "r²SCAN+rVV10, with Löwdin's projections of the states", "program": "our DFT code", "known_error": "In our tests on 61 crystals, our DFT code and VASP agreed within 0.05 eV on a centre and 1 point on a share nine times in ten, but another choice of orbitals often changes a share by 10 to 60% of itself, and typically moves a centre by 0.1 eV, or by 0.3 for an early metal's d and 0.7 for a metal's p."}, "notes": ["Our DFT code projects the states on free atoms' orbitals, made orthogonal by Löwdin's method, and our own script averages over energy, so counts and shares are approximate.", "A shell's centre is the mean energy of the middle 80% of its filled states, over all its element's atoms, and its marks are the means around their 10% and 90% points. Its count includes its share of the bonds, so a formally empty shell has one too.", "In our tests against measurement (in arXiv:1505.05245 and arXiv:2007.11150), r²SCAN put the d states of Zn and Cd 1.6 to 3.2 eV too high.", "Energies are from the valence-band top, and states are counted down to −17 eV. A shell may have gaps between its marks, so its centre is a mean and needn't be a level. Weight in a distant band can pull a mark far out, and the centre too.", "The shares of the highest filled and the lowest empty state are means over any states that are degenerate with them. Those within 0.3 eV can differ, since a flatter band nearby can outweigh that state.", "The rest of the states lies in shells that aren't named, such as most elements' outer s, or in no orbital, as between the atoms. Most metals' empty p shells aren't projected on, so their neighbours' counts and shares take in part of that weight.", "These states are calculated without spin–orbit coupling, which would split Rb 4p and Tl 6p.", "The remaining notes are on the crystal's structure and ground state.", "Without spin–orbit coupling, the gap in r²SCAN+rVV10 of a halide of Tl or Pb is typically about 10% too narrow.", "With spin–orbit coupling a gap in r²SCAN+rVV10 is usually too narrow, so it needn't be nearer the real one than the gap without."], "values": {"filled_shells": {"Rb 4p": {"electrons_per_atom": 6.0, "centre_eV": -9.3, "lower_mark_eV": -9.4, "upper_mark_eV": -9.2}, "Tl 6s": {"electrons_per_atom": 1.9, "centre_eV": -3.12, "lower_mark_eV": -5.0, "upper_mark_eV": -0.4}, "Tl 6p": {"electrons_per_atom": 0.8, "centre_eV": null, "lower_mark_eV": null, "upper_mark_eV": -1.3}, "Zn 3d": {"electrons_per_atom": 10.0, "centre_eV": -5.88, "lower_mark_eV": -6.0, "upper_mark_eV": -4.5}, "Cl 3p": {"electrons_per_atom": 5.6, "centre_eV": -2.06, "lower_mark_eV": -4.3, "upper_mark_eV": -0.9}}, "shares_within_0.3_eV_of_the_valence_band_top_percent": {"Cl 3p": 67, "Tl 6s": 29, "Tl 6p": 2, "the rest": 1}, "shares_within_0.3_eV_of_the_conduction_band_bottom_percent": {"Tl 6p": 65, "Cl 3p": 11, "Tl 6s": 2, "the rest": 22}, "shares_of_the_highest_filled_state_percent": {"Cl 3p": 63, "Tl 6s": 35, "Tl 6p": 1, "the rest": 1}, "shares_of_the_lowest_empty_state_percent": {"Tl 6p": 66, "Cl 3p": 12, "Tl 6s": 1, "the rest": 20}}, "structure": {"cell": {"a": 8.321, "c": 14.403}, "sites": [["Rb", "4a", 0, 0, 0.25], ["Tl", "8h", 0.1576, 0.6576, 0], ["Zn", "4b", 0, 0.5, 0.25], ["Cl", "4c", 0, 0, 0], ["Cl", "16l", 0.1524, 0.6524, 0.3456]], "relaxed_in": "r²SCAN+rVV10", "starting_structure": "a calculated one from the Alexandria database"}, "ground_state": {"method": "r²SCAN+rVV10", "program": "our DFT code", "energy_above_hull_meV_per_atom": 0, "magnetic_order": "none"}, "notes_on_the_results": {"notes": ["Part of Tl 6p lies far down, among the s bands, which pull its lower mark down to −14.7 eV, and can pull its centre too, which comes out at −5.07 eV, so neither is given as a value.", "The highest energy at which Rb 4p holds most of the states is −9.23 eV, and the next band begins 3.15 eV above that."]}, "run_times": {"this_property": ["Our DFT code, r²SCAN+rVV10 single point with density of states (18 atoms, 4×4×4 k-mesh, 8×8×8 k-mesh for the density of states): 31 s on 16 vCPUs (Intel Xeon)."]}}